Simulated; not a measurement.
{"formula": "ScAuZn2", "space_group": "Fm-3m", "property": "Mössbauer parameters", "of": {"nucleus": "197Au"}, "method": {"name": "r²SCAN", "program": "dft", "known_error": "In our tests on ten salts, and no alloy, its splittings missed the measured ones by 0.4 mm/s on average, and by as much where they were small."}, "notes": ["The parameters are for atoms at rest. They are calculated with harder PAW data than usual. Velocities are for the γ ray of 77.3 keV.", "The values leave out spin–orbit coupling."], "structure": {"cell": {"a": 6.356}, "sites": [["Sc", "4a", 0, 0, 0], ["Au", "4b", 0.5, 0.5, 0.5], ["Zn", "8c", 0.25, 0.25, 0.25]], "relaxed_in": "r²SCAN", "starting_structure": "a calculated one from the Materials Project"}, "values": {"sites": {"Au": {"isomer_shift_mm_per_s": null, "quadrupole_splitting_mm_per_s": 0}}}, "ground_state": {"method": "r²SCAN", "program": "dft", "energy_above_hull_meV_per_atom": 42, "magnetic_order": "none"}, "notes_on_the_results": {"notes": ["At Au the isomer shift comes out as +2.38 mm/s.", "By Löwdin's projections, Au's d orbitals hold 9.68 electrons. These counts move charge from anions to cations, so they compare only between sites with like neighbours, and to about 0.03 electron.", "The isomer shift is against a source in Pt, from the density at the nucleus by a straight line that is fitted to the measured shifts of 12 sites. It misses those by nearly a fifth of their range, so the shift isn't given as a value."]}, "run_times": {"this_property": ["r²SCAN single point with electric field gradients, 2 runs (4 atoms, 800 eV cutoff): 35 s (18×18×18 k-mesh) and 69 s (25×25×25 k-mesh) on 4 vCPUs (Intel Xeon).", "r²SCAN single point (4 atoms, 15×15×15 k-mesh): 15 s on 4 vCPUs (Intel Xeon).", "Together these used 7.9 vCPU-minutes."]}}